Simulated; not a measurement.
{"formula": "CsBe2MnCl8", "space_group": "P-1", "property": "relaxed structure and formation energy", "method": {"name": "r²SCAN+U+rVV10 (U = 1.7 eV on Mn)", "program": "dft", "known_error": "On oxides and halides with a U in our tests, it missed measured formation enthalpies by 0.03 eV per atom and volumes by 2% on average. Its competing phases and elements may have used any of our builds. Put on one zero, their energies agreed within 0.13 meV per atom in nine of ten, but about one magnetic run in fifty ended in another state."}, "notes": ["A learned potential took the relaxation's first steps, and DFT finished it. No distortion of lower symmetry was looked for, except any that an order of spins or orbitals brings, so the crystal may be unstable against one.", "The hull is built from a list of measured and predicted phases of these elements, in the same method. Most of those were relaxed by a learned potential and then loosely by DFT, which in a few left the potential's cell as it was.", "The energies of the metals with a U, and of O₂, F₂ and Cl₂, each have a shift that is fitted to measured formation enthalpies.", "A label such as Cl1 counts that element's sites, in the structure's order.", "The formation energy is relative to bcc Cs, hcp Be, Mn's fitted energy and Cl₂'s fitted energy.", "Our list of phases has no other structure of this formula, so none was compared.", "In our tests on five chlorides and bromides, the gap in r²SCAN with a U was up to 1.5 eV too narrow.", "r²SCAN+U+rVV10 can choose the wrong magnetic order, or give one to a crystal that really has none."], "caution": "Some of these results are doubtful; see the notes after them.", "values": {"formation_energy_eV_per_atom": -1.608, "energy_above_hull_meV_per_atom": 52, "band_gap_eV": 0.29, "gap_is_direct": false, "least_direct_gap_eV": 0.47, "density_g_per_cm3": 2.88, "volume_Å3_per_atom": 23.5, "magnetic_order": "ferromagnetic", "kind_of_order_is_decided_in_this_method": false, "net_moment_μB_per_formula_unit": 4.0, "dimensions_of_bonding": 3, "is_polar": false, "nearest_neighbours_Å": {"Be–Cl": 1.95, "Mn–Cl": 2.34, "Cs–Cl": 3.46}, "neighbours": {"Cs": "12 Cl at 3.46 to 3.84 Å [distorted CsCl₁₂ cuboctahedron]", "Be": "4 Cl at 1.95 to 2.12 Å [BeCl₄ tetrahedron, angles 105 to 113°]", "Mn": "6 Cl (2 at 2.34, 2 at 2.35 and 2 at 2.59 Å) [MnCl₆ octahedron, uneven bonds]", "Cl1, Cl2 and Cl4": "1 Be at 1.99 to 2.12 Å, 1 Mn at 2.34 to 2.59 Å and 1 Cs at 3.63 to 3.84 Å", "Cl3": "1 Be at 1.95 Å and 3 Cs (1 at 3.46, 1 at 3.52 and 1 at 3.53 Å)"}, "shortest_distances_of_other_pairs_Å": {"Be–Mn": 3.95}, "lowest_mixture_of_other_formulas": [{"formula": "BeCl2", "space_group": "I4_1/acd", "share_of_atoms": 0.5, "formation_energy_eV_per_atom": -1.633, "structure_is_from": "the Materials Project"}, {"formula": "Cs2MnCl6", "space_group": "Fm-3m", "share_of_atoms": 0.375, "formation_energy_eV_per_atom": -1.705, "structure_is_from": "the Materials Project"}, {"formula": "MnCl2", "space_group": "R-3m", "share_of_atoms": 0.125, "formation_energy_eV_per_atom": -1.635, "structure_is_from": "the Materials Project"}], "energy_above_that_mixture_meV_per_atom": 52}, "structure": {"cell": {"a": 5.944, "b": 5.964, "c": 9.583, "alpha": 74.83, "beta": 72.46, "gamma": 61.56}, "sites": [["Cs", "1a", 0, 0, 0], ["Be", "2i", 0.2289, 0.2374, 0.2718], ["Mn", "1h", 0.5, 0.5, 0.5], ["Cl", "2i", 0.1255, 0.4592, 0.6539], ["Cl", "2i", 0.22, 0.8952, 0.336], ["Cl", "2i", 0.3108, 0.323, 0.0577], ["Cl", "2i", 0.4689, 0.7667, 0.6527]], "relaxed_in": "r²SCAN+U+rVV10 (U = 1.7 eV on Mn)", "before_relaxation": {"source": "a calculated one from the Alexandria database", "space_group": "R-3", "cell": {"a": 6.02, "c": 30.477}, "sites": [["Cs", "3a", 0, 0, 0], ["Be", "6c", 0, 0, 0.2343], ["Mn", "3b", 0, 0, 0.5], ["Cl", "6c", 0, 0, 0.299], ["Cl", "18f", 0.0013, 0.3514, 0.12]]}}, "notes_on_the_results": {"notes": ["The crystal's relaxation moved far from the starting structure.", "The crystal's relaxation began in space group R-3 with 12 atoms in the primitive cell, and didn't keep that symmetry.", "Through its 4 Cl, Be shares corners with 3 Mn. Through its 6 Cl, Mn shares corners with 6 Be. That count leaves out Cs.", "The magnetic order is undecided, since the lowest states are too close to rank with confidence.", "The starting structure's symmetry leaves electrons in a partly filled degenerate level, so strains that split it were tried too, and led to this state.", "Occupations of the d shells' natural orbitals, out of 1 for each spin, with U = 1.7 eV on Mn: Mn, majority 1.00 × 3, 0.99, 0.66 and minority 0.21, 0.13, 0.06, 0.04 × 2.", "The electrons with a U may settle in several states, and this is the lowest that a search found in this cell.", "The band gap is indirect, from the zone-boundary point k = (0, 0, 0.5) to a point near k = (0.11, 0.4, −0.11). Both edges of the gap belong to the majority spin. The least direct gap within one spin lies at a point near k = (0.05, 0.24, −0.15). Here k is in the reciprocal axes of the conventional cell."]}, "run_times": {"relaxation_and_ground_state": ["The learned potential PET-OMat, first guess at the structure, which DFT may not use (12 atoms): 11 s on 4 vCPUs (AMD EPYC).", "r²SCAN+U+rVV10 single point, 9 runs (12 atoms, spin-polarised): from 12 s to 73 s (both of those: 32 k-points) on 4 vCPUs (Intel Xeon), summing to 4.0 min.", "r²SCAN+U+rVV10 single point, 52 runs (spin-polarised): from 3 s (12 atoms, 64 k-points, light settings) to 2.7 min (48 atoms, 64 k-points, light settings) on 16 vCPUs, summing to 18 min.", "r²SCAN+U+rVV10 search for the lowest filling of the orbitals, 3 runs (12 atoms, spin-polarised, light settings): from 21 s (12 k-points) to 83 s (16 k-points) on 4 vCPUs (Intel Xeon), summing to 2.1 min.", "r²SCAN+U+rVV10 relaxation, 5 runs (spin-polarised): from 12 s (12 atoms, 75 k-points, 7 steps) to 6.7 min (48 atoms, 40 k-points, 12 steps) on 16 vCPUs, summing to 9.1 min.", "r²SCAN+U+rVV10 single point (24 atoms, 64 k-points, spin-polarised, light settings): 7.4 min on 16 vCPUs (Intel Xeon).", "r²SCAN+U+rVV10 single point with band energies, 3 runs (12 atoms, 168 k-points, spin-polarised): from 12 s (bands at 45 k-points) to 45 s (bands at 75 k-points) on 16 vCPUs, summing to 83 s.", "Together these used 10 vCPU-hours."]}}